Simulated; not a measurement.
{"title": "an adsorbed TaBr taking Br from the terrace, and leaving as TaBr₂, on Ta(110) with 4 Br on the cell's terrace", "sort": "a metal adatom's uptake of a ligand, and its desorption", "process": "chemical etching, by neutral molecules or atoms in a vacuum, with no ions, light or solvent", "equation": "*TaBr + *Br → TaBr₂(g)", "notation": "A star marks an atom or group that is bound to the metal, and (g) one molecule in the gas. The adatom is written with every ligand that touches it, whether or not that also touches the terrace.", "surface": "Ta(110), with one Ta adatom as *TaBr, and 4 further Br on the terrace in each cell (3.3 per nm²). A learned potential relaxed 240 arrangements, and DFT 3 of the lowest that have just those ligands on the adatom, a further Br near it and a whole terrace. The lowest that kept those ligands and the terrace in DFT is used, and another form may be lower.", "series": [{"series": "A metal's adatom takes a ligand from the terrace and desorbs (the element that it takes: Br; the atoms of that element that it already has: 1; its other ligands, which are O atoms: 0; the atoms of that element on the cell's terrace: 4)", "what_changes": "the metal and its face", "here": "Ta on Ta(110)"}, {"series": "A metal's adatom takes a ligand from the terrace and desorbs (the metal and its face: Ta on Ta(110); the atoms of that element that it already has: 1; its other ligands, which are O atoms: 0; the atoms of that element on the cell's terrace: 4)", "what_changes": "the element that it takes", "here": "Br"}, {"series": "A metal's adatom takes a ligand from the terrace and desorbs (the metal and its face: Ta on Ta(110); the element that it takes: Br; its other ligands, which are O atoms: 0; the atoms of that element on the cell's terrace: 4)", "what_changes": "the atoms of that element that it already has", "here": 1}, {"series": "A metal's adatom takes a ligand from the terrace and desorbs (the metal and its face: Ta on Ta(110); the element that it takes: Br; the atoms of that element that it already has: 1; its other ligands, which are O atoms: 0)", "what_changes": "the atoms of that element on the cell's terrace", "here": 4}], "method": {"slab": "The slab was cut from the bulk crystal, with 4 atomic layers. The lowest 2 are held at the bulk's places. For this record DFT relaxed all but the 32 held atoms of the slab's 70 (Ta₆₅Br₅), in a periodic cell of 11.41 by 11.41 Å at 109° (1.23 nm²) that is 22.5 Å high.", "dft": "Plane-wave PAW DFT, with a cutoff of 510 eV (around which the plane waves fade out), a 3×3 mesh of k-points shifted from Γ by 0.5 and 0.5 of a step, Gaussian smearing of 0.2 eV and a dipole correction. Each gas is one molecule in a box, at the same cutoff. Structures were converged on r²SCAN+rVV10's own forces, to 0.03 eV/Å unless a doubt says otherwise, by our optimiser, in which a learned potential only chooses the next point. Each energy is then a single point with a search for lower electronic states, magnetic ones included. The values in rev-vdW-DF2 and RPBE are such single points on r²SCAN+rVV10's structures, and not those methods' own minima or saddles. RPBE has no dispersion term, so can put a state that dispersion binds, as it does a large adsorbed molecule, far too high.", "search": "Paths were searched with the potential PET-MAD (PET-MAD-S 1.6, learned from r²SCAN without spin), with D3(BJ) added. From 4 choices of reacting atoms it relaxed 383 poses with the bonds half made, tried to climb from 14 of them to saddles, and drove the bonds from 40 other starts, and found 28 paths, repeats included. The choices were of these sorts: with Br pulled along the terrace; with Br pulled off the terrace. 4 of the lowest paths were then tried in DFT. The record gives the lowest, preferring those without side reactions. Each saddle has a negative curvature in DFT, and was followed down on both sides. A lower path, or another reaction altogether, may exist. Beside those counts, a second search from 47 new starts, with another learned potential, offered DFT two further paths. Lastly, a learned potential tried 245 hops, turns and uptakes, in search of a lower route, with any minima that the terrace's symmetry or an exchange of like atoms relates taken as one. That gave none that DFT confirmed as clearly lower.", "zero_point_terms": "They are harmonic, from the vibrations of 8 atoms at and around the reacting bonds, with all the others held.", "warnings": "The optimiser's points go through the program's interface for dynamics, which can warn of a trajectory's energy whenever the search jumps to an unrelated structure. A real change of electronic state at a given structure shows against its single point, and is then listed as a doubt."}, "known_errors": ["This sort of step hasn't been checked against measurements. In a related check of 14 measured bonds of H, O, Cl and I atoms to metals, r²SCAN+rVV10 overbound by a mean 12% (28% in the four with a halogen), where RPBE erred by 5%.", "In 25 such steps whose site and path were searched again, from other seeds and harder, the barrier moved by a mean 0.09 eV (16%). It fell by 0.1 to 0.2 eV in four, and rose by 0.1 to 0.5 eV in six. ", "Energies are electronic ones, extrapolated to no smearing, with no zero-point, thermal or entropy terms and no spin–orbit coupling. They hold for this slab and coverage, and the slab's size wasn't varied for this case.", "The adatom stands for one that a step edge, an ion or earlier etching has supplied, and the cost of making it isn't included. Real metals often etch through a thicker reacted layer, or as dimers and trimers, which weren't calculated."], "doubts": ["The leaving molecule has an open shell, for which semilocal DFT without spin–orbit coupling is less sure. That bears only on the energies to the gas."], "reacting_bonds": {"mechanism_searched": "The adatom binds one more Br, which may also stay bound to the terrace. The path ends at the adsorbed TaBr₂, if that has a minimum, and the desorption is then given only as an energy.", "bonds_to_form": ["Ta65–Br68"], "bonds_free_to_break_or_stay": ["Ta50–Br68", "Ta54–Br68", "Ta55–Br68"]}, "outcome": "Two saddles were found on the path. The step's largest rise is from the surface before the step to the products apart. The barrier's saddle is that of the approach across the terrace, with the new bond's atoms still 4.1 Å apart. At the path's end the new ligand is on 3 terrace atoms.", "values": [{"quantity": "barrier", "definition": "The energy of saddle 1 less that of the surface before the step. It's the path's largest rise from a minimum to a later saddle.", "eV": {"r²SCAN+rVV10": 0.58, "rev-vdW-DF2": 0.49, "RPBE": 0.49}, "agreement": "The slab's 2 methods with dispersion span 0.09 eV, or 16% of r²SCAN+rVV10's value.", "zero_point_term_to_add_eV": {"r²SCAN+rVV10": -0.01}}, {"quantity": "reverse barrier", "definition": "The energy of saddle 1 less that of the path's end. It's the largest such rise on the way back from the path's end, from a minimum that has the new bond, and before any clearly lower one that lacks it.", "eV": {"r²SCAN+rVV10": 0.18, "rev-vdW-DF2": 0.14, "RPBE": 0.14}, "agreement": "The slab's 2 methods with dispersion span 0.04 eV, or 22% of r²SCAN+rVV10's value.", "zero_point_term_to_add_eV": {"r²SCAN+rVV10": -0.01}}, {"quantity": "largest rise", "definition": "Each method's own largest rise from one state to a later one, between the reactants and the products, among the states that it calculated. In r²SCAN+rVV10 it's from the surface before the step to the products apart.", "eV": {"r²SCAN+rVV10": 5.9, "rev-vdW-DF2": 5.79, "RPBE": 4.08}, "agreement": "The slab's 2 methods with dispersion span 0.11 eV, or 2% of r²SCAN+rVV10's value.", "zero_point_term_to_add_eV": {"r²SCAN+rVV10": -0.04}}, {"quantity": "reaction energy", "definition": "The energy of the products apart less that of the surface before the step. It's negative where the step releases energy. The surface after is the lowest of 3 relaxed forms.", "eV": {"r²SCAN+rVV10": 5.9, "rev-vdW-DF2": 5.79, "RPBE": 4.08}, "agreement": "The slab's 2 methods with dispersion agree on the sign, and span 0.11 eV, or 2% of r²SCAN+rVV10's value. RPBE, without dispersion, has the same sign as r²SCAN+rVV10.", "zero_point_term_to_add_eV": {"r²SCAN+rVV10": -0.04}}, {"quantity": "reaction energy before anything leaves", "definition": "The energy of the path's end less that of the surface before the step. The path's end may not be the adsorbed product's lowest form.", "eV": {"r²SCAN+rVV10": 0.4, "rev-vdW-DF2": 0.35, "RPBE": 0.34}, "agreement": "The slab's 2 methods with dispersion agree on the sign, and span 0.05 eV, or 13% of r²SCAN+rVV10's value. RPBE, without dispersion, has the same sign as r²SCAN+rVV10.", "zero_point_term_to_add_eV": {"r²SCAN+rVV10": -0.01}}, {"quantity": "desorption energy of what leaves", "definition": "The energy of the products apart less that of the path's end. It includes the surface's relaxation afterwards, and no barrier to it was searched for. The path's end may not be the adsorbed product's lowest form.", "eV": {"r²SCAN+rVV10": 5.5, "rev-vdW-DF2": 5.44, "RPBE": 3.74}, "agreement": "The slab's 2 methods with dispersion agree on the sign, and span 0.06 eV, or 1% of r²SCAN+rVV10's value. RPBE, without dispersion, has the same sign as r²SCAN+rVV10.", "zero_point_term_to_add_eV": {"r²SCAN+rVV10": -0.03}}, {"quantity": "reaction energy to the lowest adsorbed product found", "definition": "The energy of the lowest adsorbed product of a separate search, to which no path was calculated, less that of the surface before the step. In it the adatom is on 4 terrace atoms, and has Br at 2.55 Å (on 1 terrace atom) and Br at 2.55 Å (on 1 terrace atom).", "eV": {"r²SCAN+rVV10": 0.12, "rev-vdW-DF2": 0.0, "RPBE": -0.36}, "agreement": "The slab's 2 methods with dispersion span 0.12 eV, or 100% of r²SCAN+rVV10's value. RPBE, without dispersion, has the opposite sign to r²SCAN+rVV10."}, {"quantity": "desorption energy from the lowest adsorbed product found", "definition": "The energy of the products apart less that of this adsorbed product. No barrier to it was searched for.", "eV": {"r²SCAN+rVV10": 5.78, "rev-vdW-DF2": 5.79, "RPBE": 4.44}, "agreement": "The slab's 2 methods with dispersion agree on the sign, and span 0.01 eV, or 0% of r²SCAN+rVV10's value. RPBE, without dispersion, has the same sign as r²SCAN+rVV10."}], "rate_constants": {"about": "log₁₀ of rates in s⁻¹ over one saddle at one site, by harmonic transition-state theory. Each takes its method's energies, and r²SCAN+rVV10's quantum vibrations of the atoms that the zero-point terms cover, with those under 50 cm⁻¹ raised to that. The spread is that of the methods with dispersion. It isn't the whole error, since tunnelling, other paths, anharmonic motion and the other atoms' entropy are left out. None is given where a barrier is too low for the theory, or from a molecule that the method binds by under 3kT. They haven't been checked against measurements, and aren't rates of growth or etching.", "tables": [{"of": "From the surface before the step over saddle 1. The products lie above this saddle, so the whole step can be far slower.", "rates": [{"celsius": 25, "log10_per_second": {"r²SCAN+rVV10": 3.0, "rev-vdW-DF2": 4.5, "RPBE": 4.6}, "spread_in_decades": 1.5}, {"celsius": 250, "log10_per_second": {"r²SCAN+rVV10": 7.2, "rev-vdW-DF2": 8.1, "RPBE": 8.1}, "spread_in_decades": 0.9}, {"celsius": 600, "log10_per_second": {"r²SCAN+rVV10": 9.5, "rev-vdW-DF2": 10.0, "RPBE": 10.0}, "spread_in_decades": 0.5}]}, {"of": "Backwards from the path's end over saddle 1.", "rates": [{"celsius": 25, "log10_per_second": {"r²SCAN+rVV10": 9.3, "rev-vdW-DF2": 10.0, "RPBE": 9.9}, "spread_in_decades": 0.7}, {"celsius": 250, "log10_per_second": {"r²SCAN+rVV10": 10.6, "rev-vdW-DF2": 11.0, "RPBE": 11.0}, "spread_in_decades": 0.4}, {"celsius": 600, "log10_per_second": {"r²SCAN+rVV10": 11.3, "rev-vdW-DF2": 11.5, "RPBE": 11.5}, "spread_in_decades": 0.2}]}]}, "notes": ["In the surface after the step the other adsorbed Br atoms are in the lowest arrangement that was relaxed for this record, so the energies to the gas include their rearranging.", "In rev-vdW-DF2 the atoms' moments differ much from r²SCAN+rVV10's in the surface before the step and saddle 1.", "In RPBE the atoms' moments differ much from r²SCAN+rVV10's in the surface before the step and saddle 1."], "states": {"about": "All of these are r²SCAN+rVV10's, unless a key names another method. An atom's number is its place in the cell, and a bonded neighbour is any atom within about 1.3 times the sum of the covalent radii, which at a saddle can be a mere contact. Energies count from the surface before the step, with any arriving gas far away. An imaginary wavenumber is from DFT's curvature along a direction that the optimiser's model gave, so its size is a lower limit. Atoms' moments are Hirshfeld's. Where a molecule has no bound empty level, its LUMO is a state of its box. A d band's centre is taken from 10 eV below the Fermi level to 5 eV above. The dipole is the whole cell's, and is positive where its positive end is on top.", "in_order": [{"state": "the surface before the step", "is": "a minimum", "energy_eV": 0.0, "lengths_Å": {"Ta65–Br68": 5.24, "Ta50–Br68": 2.81, "Ta54–Br68": 2.67, "Ta55–Br68": 2.69}, "bonded_neighbours_Å": {"Ta50": "Br68 2.81, Br70 2.98, 10 Ta at 2.84 to 3.43", "Ta54": "Br68 2.67, 10 Ta at 2.76 to 3.44", "Ta55": "Br68 2.69, 10 Ta at 2.73 to 3.43", "Ta65": "Ta49 2.54, Ta64 2.67, Ta52 2.75, Ta61 3.14, Br66 2.77", "Br68": "Ta54 2.67, Ta55 2.69, Ta50 2.81"}, "bader_charges_e": {"Ta50": 0.18, "Ta54": 0.12, "Ta55": 0.07, "Ta65": -0.06, "Br68": -0.66}, "moments_muB": {"cell": 0.69, "Ta50": -0.01, "Ta54": 0.0, "Ta55": 0.0, "Ta65": 0.78, "Br68": 0.0}, "work_function_eV": 3.87, "d_band_centres_from_the_fermi_level_eV": {"Ta50": 0.55, "Ta54": 0.53, "Ta55": 0.54, "Ta65": 0.62}, "dipole_e_Å": 0.78}, {"state": "the path's start", "is": "a minimum", "energy_eV": 0.0, "lengths_Å": {"Ta65–Br68": 5.24, "Ta50–Br68": 2.81, "Ta54–Br68": 2.67, "Ta55–Br68": 2.69}}, {"state": "saddle 1", "is": "a saddle", "energy_eV": 0.58, "lengths_Å": {"Ta65–Br68": 4.13, "Ta50–Br68": 2.7, "Ta54–Br68": 2.62, "Ta55–Br68": 3.76}, "angles_deg": {"Ta50–Br68–Ta65": 80, "Ta54–Br68–Ta65": 98, "Ta55–Br68–Ta65": 136}, "imaginary_wavenumber_per_cm": 64, "bonded_neighbours_Å": {"Ta50": "Br68 2.70, Br70 2.90, 10 Ta at 2.81 to 3.43", "Ta54": "Br68 2.62, 10 Ta at 2.78 to 3.28", "Ta55": "10 Ta at 2.72 to 3.43", "Ta65": "Ta49 2.57, Ta64 2.62, Ta52 2.72, Ta61 3.20, Br66 2.78", "Br68": "Ta54 2.62, Ta50 2.70"}, "bader_charges_e": {"Ta50": 0.26, "Ta54": 0.15, "Ta55": -0.11, "Ta65": -0.04, "Br68": -0.64}, "moments_muB": {"cell": 0.71, "Ta50": -0.01, "Ta54": 0.02, "Ta55": 0.0, "Ta65": 0.79, "Br68": 0.01}, "work_function_eV": 3.91, "dipole_e_Å": 0.75}, {"state": "intermediate 1", "is": "a minimum", "energy_eV": 0.38, "lengths_Å": {"Ta65–Br68": 3.55, "Ta50–Br68": 2.79, "Ta54–Br68": 2.67, "Ta55–Br68": 4.31}, "other_bonds_since_the_reactants": "Ta49–Br68 formed"}, {"state": "saddle 2", "is": "a saddle", "energy_eV": 0.42, "lengths_Å": {"Ta65–Br68": 3.17, "Ta50–Br68": 3.45, "Ta54–Br68": 2.74, "Ta55–Br68": 4.8}, "angles_deg": {"Ta50–Br68–Ta65": 87, "Ta54–Br68–Ta65": 124, "Ta55–Br68–Ta65": 130}, "imaginary_wavenumber_per_cm": 28, "bonded_neighbours_Å": {"Ta50": "10 Ta at 2.81 to 3.34, Br70 2.83", "Ta54": "Br68 2.74, 10 Ta at 2.80 to 3.28", "Ta55": "10 Ta at 2.77 to 3.29", "Ta65": "Ta49 2.55, Ta64 2.65, Ta52 2.77, Ta61 3.17, Br66 2.72, Br68 3.17", "Br68": "Ta49 2.73, Ta54 2.74, Ta53 2.82, Ta65 3.17"}, "bader_charges_e": {"Ta50": 0.12, "Ta54": 0.04, "Ta55": -0.13, "Ta65": 0.07, "Br68": -0.68}, "moments_muB": {"cell": 0.36, "Ta50": -0.01, "Ta54": 0.02, "Ta55": 0.0, "Ta65": 0.45, "Br68": 0.0}, "work_function_eV": 3.85, "dipole_e_Å": 0.79, "other_bonds_since_the_reactants": "Ta49–Br68 and Ta53–Br68 formed"}, {"state": "the path's end", "is": "a minimum", "energy_eV": 0.4, "lengths_Å": {"Ta65–Br68": 2.84, "Ta50–Br68": 3.64, "Ta54–Br68": 2.9, "Ta55–Br68": 5.03}, "bonded_neighbours_Å": {"Ta50": "10 Ta at 2.81 to 3.36, Br70 2.83", "Ta54": "10 Ta at 2.81 to 3.30, Br68 2.90", "Ta55": "10 Ta at 2.76 to 3.28", "Ta65": "Ta49 2.52, Ta64 2.75, Ta52 2.81, Ta61 3.13, Br66 2.68, Br68 2.84", "Br68": "Ta49 2.76, Ta53 2.81, Ta65 2.84, Ta54 2.90"}, "bader_charges_e": {"Ta50": 0.11, "Ta54": 0.0, "Ta55": -0.13, "Ta65": 0.15, "Br68": -0.68}, "work_function_eV": 3.85, "dipole_e_Å": 0.79, "other_bonds_since_the_reactants": "Ta49–Br68 and Ta53–Br68 formed"}, {"state": "the surface after the step", "is": "a minimum", "bonded_neighbours_Å": {"Ta50": "10 Ta at 2.77 to 3.31, Br70 3.07", "Ta54": "Br70 2.65, 10 Ta at 2.77 to 3.57", "Ta55": "10 Ta at 2.77 to 3.31, Br69 3.06"}, "bader_charges_e": {"Ta50": 0.0, "Ta54": 0.06, "Ta55": 0.0}, "work_function_eV": 4.41, "dipole_e_Å": 0.43}, {"state": "the leaving gas", "is": "a molecule of TaBr₂", "lengths_Å": {"Ta65–Br68": 2.42}, "bonded_neighbours_Å": {"Ta65": "Br68 2.42, Br66 2.42", "Br68": "Ta65 2.42"}, "bader_charges_e": {"Ta65": 1.16, "Br68": -0.58}, "moments_muB": {"molecule": 3.0, "Ta65": 2.98}, "homo_lumo_gap_eV": {"r²SCAN+rVV10": 1.57}}]}, "structures": {"about": "Positions in Å of the reacting groups and the atoms that hold them, with the vacuum along +z. The minima and saddles are r²SCAN+rVV10's. The slab is periodic in its plane, so two bonded atoms may be printed a cell apart.", "the path's start": "Ta49 3.88 5.46 12.75; Ta50 2.78 8.05 13.04; Ta52 4.73 2.68 12.89; Ta53 6.69 5.36 12.96; Ta54 5.72 7.95 12.90; Ta55 4.80 10.81 12.96; Ta60 -1.02 2.64 12.96; Ta61 1.02 5.43 12.98; Ta64 1.90 2.64 12.87; Ta65 3.21 4.02 14.74; Br66 0.49 3.66 15.07; Br68 4.51 9.09 14.99", "saddle 1": "Ta49 3.89 5.43 12.80; Ta50 2.73 8.06 13.02; Ta52 4.73 2.67 12.88; Ta53 6.72 5.42 12.95; Ta54 5.74 8.06 12.93; Ta55 4.77 10.80 12.88; Ta60 -1.02 2.62 12.93; Ta61 1.00 5.44 12.97; Ta64 1.89 2.62 12.85; Ta65 3.18 3.91 14.74; Br66 0.43 3.67 15.04; Br68 4.37 7.84 15.16", "saddle 2": "Ta49 3.84 5.45 12.80; Ta50 2.82 8.13 12.96; Ta52 4.73 2.64 12.88; Ta53 6.71 5.40 13.00; Ta54 5.71 8.12 12.91; Ta55 4.78 10.77 12.86; Ta60 -1.01 2.62 12.95; Ta61 0.99 5.40 12.96; Ta64 1.90 2.62 12.86; Ta65 3.17 3.96 14.76; Br66 0.50 3.59 15.06; Br68 5.07 6.49 15.01", "the path's end": "Ta49 3.85 5.49 12.74; Ta50 2.81 8.14 12.95; Ta52 4.70 2.65 12.91; Ta53 6.72 5.38 13.00; Ta54 5.68 8.09 12.93; Ta55 4.79 10.75 12.86; Ta60 -0.99 2.64 12.97; Ta61 0.99 5.41 12.97; Ta64 1.92 2.64 12.86; Ta65 3.21 4.14 14.77; Br66 0.61 3.59 15.10; Br68 5.07 6.26 15.10"}, "run_times": ["search for an adatom's site with the learned potential PET-MAD and D3(BJ), 2 runs (70 atoms): 356 to 418 s each on 16 vCPUs (Intel Xeon).", "r²SCAN+rVV10 relaxation, with the learned potential PET-MAD choosing the steps, 4 runs (67 to 70 atoms): 443 to 1,051 s each on 16 vCPUs (AMD EPYC, Intel Xeon 6975P-C, Intel Xeon Platinum 8488C).", "r²SCAN+rVV10 single point, with a search for lower electronic states, 4 runs (67 to 70 atoms): 1,183 to 5,772 s each on 16 vCPUs (AMD EPYC, Intel Xeon).", "r²SCAN+rVV10 relaxations of a molecule in the DFT code, from several shapes and spins (3 atoms): 676 s on 8 vCPUs (Intel Xeon).", "starts for a second search with the learned potential PET-MAD and D3(BJ), 2 runs (70 atoms): 313 to 315 s each on 8 vCPUs (AMD EPYC).", "searches for saddles and their ends with a learned potential, and not DFT, 7 runs (70 atoms): 30 to 100 s each on one shared H100.", "single points on a second search's paths with the learned potential PET-MAD and D3(BJ), 2 runs (70 atoms): 52 to 61 s each on 4 vCPUs (AMD EPYC).", "search for the step's paths with the learned potential PET-MAD and D3(BJ), 2 runs (70 atoms): 807 to 1,094 s each on 16 vCPUs (AMD EPYC, Intel Xeon).", "r²SCAN+rVV10 relaxation, with the learned potential PET-MAD choosing the steps, 7 runs (67 to 70 atoms): 892 to 1,900 s each on 32 vCPUs (AMD EPYC, AMD EPYC 9755, Intel Xeon).", "r²SCAN+rVV10 single point, with a search for lower electronic states, 11 runs (67 to 70 atoms): 487 to 1,292 s each on 32 vCPUs (AMD EPYC, Intel Xeon).", "r²SCAN+rVV10 search for saddles and their ends in the DFT code, with the learned potential PET-MAD choosing the steps (70 atoms): 12,637 s on 32 vCPUs (Intel Xeon).", "relaxations with the learned potential PET-MAD and D3(BJ) (67 atoms): 188 s on 8 vCPUs (Intel Xeon).", "r²SCAN+rVV10 relaxation of a molecule in the DFT code, with the learned potential PET-MAD choosing the steps, 2 runs (3 atoms): 110 to 127 s each on 8 vCPUs (AMD EPYC, Intel Xeon).", "r²SCAN+rVV10 single point of a molecule in the DFT code, with a search for lower electronic states, 2 runs (3 atoms): 47 to 48 s each on 8 vCPUs (AMD EPYC).", "rev-vdW-DF2 single point of a molecule in the DFT code, with a search for lower electronic states (3 atoms): 85 s on 8 vCPUs (Intel Xeon).", "RPBE single point of a molecule in the DFT code, with a search for lower electronic states (3 atoms): 37 s on 8 vCPUs (Intel Xeon).", "rev-vdW-DF2 single point, with a search for lower electronic states (70 atoms): 362 s on 32 vCPUs (Intel Xeon).", "RPBE single point, with a search for lower electronic states (70 atoms): 399 s on 32 vCPUs (AMD EPYC).", "rev-vdW-DF2 single points on 4 structures in the DFT code, with a search for lower electronic states (70 atoms): 1,712 s on 32 vCPUs (Intel Xeon).", "RPBE single points on 4 structures in the DFT code, with a search for lower electronic states (70 atoms): 1,764 s on 32 vCPUs (Intel Xeon).", "r²SCAN+rVV10 force constants by finite differences in the DFT code, 2 runs (67 to 70 atoms): 3,677 to 5,273 s each on 16 vCPUs (Intel Xeon).", "r²SCAN+rVV10 force constants by finite differences in the DFT code (3 atoms): 342 s on 8 vCPUs (Intel Xeon).", "r²SCAN+rVV10 force constants by finite differences in the DFT code, 3 runs (70 atoms): 3,048 to 5,221 s each on 32 vCPUs (AMD EPYC, Intel Xeon).", "rev-vdW-DF2 single point, with a search for lower electronic states (70 atoms): 857 s on 16 vCPUs (Intel Xeon 6975P-C).", "RPBE single point, with a search for lower electronic states (70 atoms): 788 s on 16 vCPUs (Intel Xeon).", "relaxations with a learned potential, and not DFT (70 atoms): 1 s on one shared H100.", "r²SCAN+rVV10 rough relaxation of a proposed saddle across its mode in the DFT code, with the learned potential PET-MAD choosing the steps, 4 runs (70 atoms): 564 to 1,219 s each on 32 vCPUs (AMD EPYC, AMD EPYC 9755).", "r²SCAN+rVV10 rough relaxation of a proposed minimum in the DFT code, with the learned potential PET-MAD choosing the steps, 3 runs (70 atoms): 1,006 to 1,067 s each on 32 vCPUs (AMD EPYC 9755)."]}